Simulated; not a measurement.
{"material": "amorphous SiO₂/largely crystalline HfO₂ with an oxide layer of 50% Al and 50% Hg", "family": "dipole layers between amorphous silica and largely crystalline hafnia", "design": {"dopant": "Hg", "codopant": "Al", "share": 50}, "added_cations_1e14_per_cm2": {"Al": 3.63, "Hg": 3.63}, "method": "Learned potentials made this structure. NEP89 quenched the two films, and PET-MAD relaxed them, and then, with every mass set to 25 u, melted the middle of the stack at 5000 K, held it at 3200 K for 4.5 ps, cooled it to 1400 K in 9 ps and then to 100 K, and relaxed it. r²SCAN at 500 eV (PAW, Γ point, dipole correction) then relaxed it for up to 12 steps, towards 0.12 eV/Å. Atoms tagged 0 stayed where the potentials put them, and those tagged 2 moved as one body. The undoped stacks' and crystalline oxides' values were calculated beforehand in the DFT code, with the same PAW files. A threshold shift is the vacuum step of a blank, which is the same stack with a layer of HfO₂, less this stack's.", "check_against_measurements": "This method missed its check: for six elements, differences between mean shifts were 0.32 V off, where 0.25 was allowed and predicting no change gives 0.44. That supports a large change's direction, and not its size. The other quantities are unchecked. Measured with Al alone, in other stacks: +40 mV for each 10¹⁴/cm² (Suarez-Segovia et al., IEEE Electron Device Letters), and +0.12 V for 0.56 nm of its oxide (Zheng et al., IEEE Transactions on Electron Devices, 2022). No measured shift was compared for Hg.", "limits": "There is no silicon channel, gate metal or fixed charge, and the layer was put at the interface by hand. The potentials have no explicit long-range electrostatics. PET-MAD's energies favour large dipoles more than r²SCAN's do, so it probably exaggerates differences between layers. The slab's free faces can set its gap. The melt's height is fixed by an assumed volume for each oxide, which the added thickness mostly repeats.", "note": "This is one small glass. Its step scatters from glass to glass by 0.6 to 1.2 V, depending on the layer, so only the mean of many is a prediction. A state's shares are as the DFT code divides it among the atoms, and another division would give other shares.", "zero_of_the_shifts": "The blank only adds HfO₂ to HfO₂, which should shift nothing, yet its vacuum step lies 0.26 ± 0.05 V from that of the stack with no layer, for an unknown cause. So the zero of these shifts is unsure by about that much, and those from the blank were mostly more negative than the measured ones.", "threshold_shift_of_all_cells_V": {"mean": -0.323, "standard_error": 0.075, "cells": 103, "mean_from_the_stack_with_no_layer": -0.052}, "r2SCAN": {"vacuum_step_hafnia_less_silica_eV": -1.367, "slab_gap_eV": 1.538, "highest_filled_state_shares": {"Si": 0.0, "O": 0.95, "Hf": 0.04, "Al": 0.0, "Hg": 0.0}, "lowest_empty_state_shares": {"Si": 0.02, "O": 0.47, "Hf": 0.01, "Al": 0.02, "Hg": 0.49}, "threshold_shift_V": -0.239, "largest_force_left_eV_per_angstrom": 1.723, "dopants": {"Al": {"effective_coordination_number": 3.87, "oxygen_bond_angstrom": 1.768, "share_of_its_oxygens_on_Si": 0.29, "share_of_its_oxygens_on_Hf": 0.57}, "Hg": {"effective_coordination_number": 3.09, "oxygen_bond_angstrom": 2.169, "share_of_its_oxygens_on_Si": 0.75, "share_of_its_oxygens_on_Hf": 0.33}}, "Si_O_Si_bridges": 39, "oxygens_on_one_Si": 18, "O_O_bonds": 0}, "structure_from_the_learned_potentials": {"cell_angstrom": [10.5, 10.5, 29.0], "elements": "Si Si O O Si O O Si O Si Si Si O O O O Si Si O O O O Si O O O O O Si O Si O O O O O Si O Si O Si O O O O O O O O O Si O Si Si Si Si O Si O O O O O Si Si O O O O O O Si O Hf O Hf O O O O O O O O O Hf O Hf Hf O O O O O O Hf Hf O Hf Hf O O O O O O Hf Hf O Hf Hf Hf O O Hf O Hf O O Hf O Hf O O Hf Hf O Hf O O O O O O Hf O O O O Hf O Hf O O O O Al O Hg Al Hg O Al O O O Hg O O Hg O Al", "tags": "011000010001101000101101010110100101011010111000000101110001111011010101222121111121211212211212111121122221112122212222222212112221112211221111111111111111111111", "positions_angstrom": [[4.136, 7.156, 6.364], [10.381, 9.553, 16.7], [7.655, 3.173, 11.306], [8.192, 3.64, 8.682], [0.783, 10.255, 6.016], [3.46, 0.611, 9.048], [5.888, 6.121, 8.583], [5.604, 6.157, 11.257], [10.328, 5.417, 7.961], [1.398, 2.364, 6.51], [1.23, 7.497, 5.935], [3.277, 5.949, 17.008], [7.81, 9.304, 10.726], [1.045, 3.868, 6.086], [3.248, 2.72, 10.495], [9.166, 0.664, 8.881], [3.33, 0.616, 7.441], [4.938, 7.411, 8.98], [5.213, 6.342, 12.824], [4.761, 0.127, 6.902], [7.343, 2.28, 13.935], [4.597, 4.167, 14.283], [5.347, 4.935, 7.561], [3.27, 0.313, 11.702], [4.253, 4.158, 8.47], [1.347, 10.233, 17.191], [7.31, 9.97, 7.117], [0.998, 6.512, 10.135], [8.356, 7.799, 10.566], [4.71, 5.647, 6.245], [8.761, 3.684, 10.21], [0.608, 2.029, 7.891], [0.932, 1.259, 5.381], [1.181, 0.829, 10.171], [3.703, 7.352, 7.923], [5.232, 4.607, 10.85], [5.804, 9.42, 7.185], [5.711, 2.167, 9.688], [5.697, 5.324, 14.05], [8.168, 1.87, 6.736], [0.012, 1.514, 9.308], [9.794, 10.191, 6.612], [9.425, 3.64, 13.034], [10.009, 0.214, 15.66], [0.736, 5.54, 12.603], [0.265, 6.257, 5.492], [1.03, 7.616, 7.565], [5.348, 8.243, 6.117], [2.071, 10.156, 7.034], [5.714, 8.797, 8.689], [7.937, 3.423, 7.109], [10.027, 2.695, 10.25], [8.584, 0.428, 7.359], [2.785, 1.134, 10.43], [4.645, 3.373, 9.912], [10.434, 6.098, 11.346], [6.418, 3.913, 6.932], [10.377, 4.962, 6.399], [2.784, 7.264, 5.507], [4.556, 7.202, 10.514], [10.423, 8.03, 16.21], [9.362, 5.106, 10.627], [7.077, 4.782, 13.399], [0.256, 6.779, 8.73], [7.69, 2.505, 15.529], [7.093, 6.734, 10.861], [2.973, 2.084, 6.811], [9.292, 7.53, 9.177], [0.846, 8.879, 5.165], [5.867, 6.405, 15.288], [8.918, 4.305, 6.154], [7.869, 3.447, 12.919], [3.686, 0.346, 23.771], [10.305, 7.344, 22.308], [6.172, 2.094, 22.007], [8.797, 5.795, 19.609], [6.169, 5.594, 22.015], [10.23, 5.502, 18.067], [10.162, 0.367, 20.224], [5.154, 2.046, 18.14], [7.523, 7.2, 20.072], [4.14, 10.119, 17.673], [0.92, 9.092, 22.015], [1.652, 3.47, 16.997], [0.918, 5.595, 22.021], [1.001, 4.062, 18.708], [4.124, 4.478, 17.108], [2.392, 2.095, 23.399], [0.436, 2.015, 16.111], [8.934, 3.843, 23.776], [8.895, 2.1, 21.812], [10.087, 3.902, 20.222], [2.108, 1.261, 19.202], [3.648, 2.101, 21.815], [10.256, 2.233, 18.118], [10.305, 3.844, 22.304], [3.759, 2.088, 19.692], [5.753, 5.7, 18.564], [3.033, 3.61, 15.41], [8.922, 2.07, 19.608], [6.17, 9.093, 22.012], [9.706, 9.488, 18.183], [4.144, 7.293, 17.31], [3.646, 9.092, 21.819], [3.683, 3.844, 23.774], [8.892, 5.593, 21.819], [2.391, 5.593, 23.404], [6.192, 0.153, 17.675], [7.787, 3.735, 19.081], [8.427, 8.951, 19.748], [2.391, 9.092, 23.403], [3.874, 9.096, 19.522], [8.934, 0.347, 23.766], [8.932, 7.344, 23.778], [7.64, 9.092, 23.4], [8.166, 6.696, 17.454], [10.308, 0.344, 22.299], [6.493, 3.843, 23.825], [3.643, 5.593, 21.818], [7.642, 2.095, 23.396], [3.682, 7.343, 23.772], [5.058, 0.345, 22.301], [6.495, 0.346, 23.825], [1.243, 3.842, 23.831], [3.975, 5.469, 19.71], [7.64, 5.593, 23.402], [6.854, 3.773, 16.143], [6.096, 3.828, 17.952], [1.245, 0.345, 23.826], [1.242, 7.346, 23.835], [6.492, 7.344, 23.828], [1.995, 9.035, 19.478], [7.642, 0.568, 19.239], [4.725, 0.319, 20.224], [5.054, 3.844, 22.3], [8.894, 9.09, 21.817], [4.528, 7.337, 20.234], [2.391, 5.833, 18.398], [0.92, 2.096, 22.012], [5.055, 7.342, 22.302], [5.058, 3.792, 20.161], [6.294, 7.409, 17.331], [6.452, 8.906, 18.769], [6.325, 9.112, 16.298], [9.262, 2.902, 15.637], [10.096, 5.768, 15.06], [2.977, 10.473, 16.385], [2.741, 1.596, 15.758], [0.84, 7.564, 14.061], [0.976, 10.397, 19.056], [4.554, 8.065, 14.828], [7.278, 1.249, 16.438], [9.722, 6.426, 16.619], [9.498, 7.405, 11.71], [9.968, 7.387, 20.173], [2.572, 5.745, 15.589], [2.113, 9.396, 12.736], [1.228, 3.326, 14.522], [2.585, 3.849, 19.907], [6.668, 0.466, 10.325], [3.135, 9.472, 14.967], [0.071, 4.52, 13.935]]}, "structure_after_r2SCAN": {"cell_angstrom": [10.5, 10.5, 29.0], "elements": "Si Si O O Si O O Si O Si Si Si O O O O Si Si O O O O Si O O O O O Si O Si O O O O O Si O Si O Si O O O O O O O O O Si O Si Si Si Si O Si O O O O O Si Si O O O O O O Si O Hf O Hf O O O O O O O O O Hf O Hf Hf O O O O O O Hf Hf O Hf Hf O O O O O O Hf Hf O Hf Hf Hf O O Hf O Hf O O Hf O Hf O O Hf Hf O Hf O O O O O O Hf O O O O Hf O Hf O O O O Al O Hg Al Hg O Al O O O Hg O O Hg O Al", "tags": "011000010001101000101101010110100101011010111000000101110001111011010101222121111121211212211212111121122221112122212222222212112221112211221111111111111111111111", "positions_angstrom": [[4.136, 7.156, 6.364], [10.875, 9.322, 16.564], [7.793, 3.152, 11.242], [8.192, 3.64, 8.682], [0.783, 10.255, 6.016], [3.46, 0.611, 9.048], [5.888, 6.121, 8.583], [5.713, 6.15, 11.238], [10.328, 5.417, 7.961], [1.398, 2.364, 6.51], [1.23, 7.497, 5.935], [3.93, 5.779, 16.783], [7.828, 9.304, 10.748], [1.045, 3.868, 6.086], [3.219, 2.793, 10.438], [9.166, 0.664, 8.881], [3.33, 0.616, 7.441], [4.938, 7.411, 8.98], [5.512, 6.318, 12.854], [4.761, 0.127, 6.902], [7.723, 2.193, 13.803], [5.127, 4.022, 14.121], [5.347, 4.935, 7.561], [3.313, 0.562, 11.747], [4.253, 4.158, 8.47], [1.758, 10.092, 17.223], [7.31, 9.97, 7.117], [1.049, 6.552, 10.12], [8.416, 7.813, 10.567], [4.71, 5.647, 6.245], [8.862, 3.727, 10.153], [0.608, 2.029, 7.891], [0.932, 1.259, 5.381], [1.19, 0.817, 10.175], [3.703, 7.352, 7.923], [5.283, 4.613, 10.852], [5.804, 9.42, 7.185], [5.713, 2.164, 9.714], [6.166, 5.261, 13.991], [8.168, 1.87, 6.736], [0.025, 1.501, 9.29], [9.794, 10.191, 6.612], [9.787, 3.515, 12.796], [10.715, -0.072, 15.395], [0.924, 5.636, 12.629], [0.265, 6.257, 5.492], [1.03, 7.616, 7.565], [5.348, 8.243, 6.117], [2.071, 10.156, 7.034], [5.714, 8.797, 8.689], [7.937, 3.423, 7.109], [10.119, 2.739, 10.174], [8.584, 0.428, 7.359], [2.77, 1.214, 10.377], [4.671, 3.391, 9.904], [10.531, 6.151, 11.368], [6.418, 3.913, 6.932], [10.377, 4.962, 6.399], [2.784, 7.264, 5.507], [4.628, 7.199, 10.546], [11.162, 7.794, 16.063], [9.483, 5.122, 10.653], [7.541, 4.77, 13.301], [0.256, 6.779, 8.73], [8.253, 2.323, 15.346], [7.18, 6.72, 10.801], [2.973, 2.084, 6.811], [9.32, 7.551, 9.175], [0.846, 8.879, 5.165], [6.458, 6.228, 15.26], [8.918, 4.305, 6.154], [8.21, 3.386, 12.801], [4.382, 0.212, 23.607], [11.002, 7.21, 22.143], [6.868, 1.961, 21.843], [9.51, 5.662, 19.51], [6.866, 5.46, 21.85], [10.909, 5.309, 17.97], [10.842, 0.229, 19.979], [5.808, 1.904, 17.964], [8.121, 7.002, 19.811], [4.719, 9.998, 17.455], [1.617, 8.958, 21.851], [2.232, 3.263, 16.737], [1.614, 5.461, 21.857], [1.674, 3.812, 18.53], [4.712, 4.284, 16.813], [3.089, 1.961, 23.235], [0.964, 1.816, 15.938], [9.631, 3.709, 23.612], [9.591, 1.966, 21.648], [10.776, 3.7, 20.052], [2.714, 1.436, 18.862], [4.344, 1.967, 21.651], [10.766, 2.088, 17.862], [11.002, 3.71, 22.14], [4.455, 2.0, 19.556], [6.264, 5.556, 18.339], [3.568, 3.352, 15.181], [9.521, 1.932, 19.448], [6.867, 8.959, 21.848], [9.828, 9.185, 17.792], [4.736, 7.172, 17.043], [4.343, 8.958, 21.655], [4.38, 3.71, 23.61], [9.589, 5.459, 21.655], [3.088, 5.459, 23.24], [6.815, 0.04, 17.522], [8.403, 3.603, 18.964], [8.994, 8.747, 19.606], [3.088, 8.959, 23.238], [4.636, 8.961, 19.377], [9.631, 0.213, 23.602], [9.629, 7.21, 23.613], [8.337, 8.958, 23.236], [8.778, 6.476, 17.295], [11.005, 0.21, 22.135], [7.189, 3.709, 23.661], [4.339, 5.459, 21.653], [8.339, 1.961, 23.232], [4.379, 7.209, 23.608], [5.755, 0.211, 22.137], [7.192, 0.212, 23.661], [1.939, 3.708, 23.667], [4.565, 5.35, 19.564], [8.337, 5.459, 23.238], [7.549, 3.599, 16.061], [6.736, 3.691, 17.823], [1.942, 0.211, 23.661], [1.939, 7.212, 23.671], [7.189, 7.211, 23.664], [2.754, 9.078, 19.386], [8.212, 0.458, 19.11], [5.374, 0.219, 20.036], [5.751, 3.71, 22.136], [9.591, 8.956, 21.653], [5.178, 7.183, 20.074], [3.048, 5.659, 18.175], [1.617, 1.962, 21.848], [5.752, 7.208, 22.137], [5.701, 3.667, 19.965], [6.93, 7.2, 17.234], [6.917, 8.793, 18.607], [6.948, 8.942, 16.094], [9.845, 2.654, 15.275], [10.635, 5.375, 15.099], [3.373, 10.251, 16.371], [3.232, 1.255, 15.46], [1.856, 6.963, 14.227], [1.787, 10.448, 19.015], [5.366, 8.223, 14.788], [7.929, 1.032, 16.227], [10.342, 6.216, 16.544], [9.563, 7.43, 11.712], [10.626, 7.287, 19.988], [3.166, 5.616, 15.36], [2.942, 9.883, 13.206], [1.777, 3.153, 14.242], [3.233, 3.752, 19.781], [6.725, 0.497, 10.354], [3.185, 8.924, 15.073], [0.424, 4.235, 13.839]]}, "run_times": ["melt and quench of 2 cells with the learned potential PET-MAD, 64 runs (162 atoms): 2,296 to 6,358 s each on 4 vCPUs (AMD EPYC, Intel Xeon).", "r²SCAN relaxation, 126 runs (162 atoms): 115 to 1,462 s each on 16 vCPUs (AMD EPYC, Intel Xeon).", "HSE06 single point, 4 runs (162 atoms): 617 to 666 s each on 16 vCPUs (AMD EPYC)."]}